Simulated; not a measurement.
{"material": "amorphous Ta₂O₅", "defect": "Si in place of Ta", "method": "These results are calculated by density functional theory, in the hybrid HSE06 unless a key names another functional. The film is modelled by 6 periodic cells, with no surface, which were chosen from 8 for a low energy and a wide gap. First the learned potential PET-MAD-S 1.6 quenched them from the melt at about 70 K/ps, with springs to keep hot anions from pairing. r²SCAN then aged each by keeping whichever of over 100 local disturbances lowered it, and r²SCAN+rVV10 relaxed it to zero stress. Plain r²SCAN then relaxed its atoms once more. Each site is a random Ta atom of a cell. The film only relaxes about the defect, and isn't melted or annealed with it, so an impurity that was there during growth may be bonded otherwise. Our plane-wave PAW DFT code relaxed each charge at fixed volume and spin, first in r²SCAN (500 eV) from distorted starts and from the neighbouring charges' structures, and then in HSE06 (450 eV) from the best of those, at Γ. Spin–orbit coupling and zero-point motion are left out. Charged cells have Kumagai and Oba's correction, and vertical levels that of Gake et al., both in our own code, with the film's dielectric constants from perturbation theory in r²SCAN, at Γ in one to three of its cells.", "known_error": "In our tests, mostly on vacancies, H and main-group guests in oxides and nitrides, a site's thermodynamic level in HSE06 moved by 0.05 eV in VASP at the same structures (root mean square), by 0.2 in a cell four times as large, and by 0.2 with 60% more starts, which moved a mean of six sites by 0.1. Most hardly moved, and a few by 1 eV or more. Those starts moved HSE06's vertical levels by 0.4 eV, and formation energies in both HSE06 and r²SCAN by 0.2, apart from two sites in Si₃N₄. Where we compared them, HSE06's gaps of such cells lay from about 1.5 eV under measured ones (SiO₂ and AlN) to about 1 over (Nb₂O₅), so whether a level near an edge is in a real film's gap isn't settled.", "check_against_measurements": "In HSE06, eleven vertical levels in amorphous oxides were 0.9 eV from measured absorption, photoemission and detrapping energies (root mean square), which misses our bar of 0.6, though an absorption also has the attraction that these leave out. The error in a change was 1.2 eV, against 2.1 for predicting none. HSE06's thermodynamic levels in two silicate glasses failed against redox potentials in melts: under 80% of pairs were in order, and changes were worse than predicting none. A melt compensates each charge and these cells don't, and the errors follow the defect's charge, by about 1 eV for each unit.", "definitions": "A level is the Fermi level at which two relaxed charges are equal in energy, whatever barrier lies between them. A vertical level keeps the atoms of its first charge, and has no attraction between electron and hole. Each method's edges are its own highest filled and lowest empty levels of the same cell with nothing added. They can be tail states, and they and the film's own traps can lie on the miscoordinated atoms that a fast quench leaves. U is the level at which a charge gains an electron less that at which it loses one. It is given only at sites where every carrier is on or beside the defect, and the spin on the Si changes in both steps with no bond between anions made or broken, so its mean needn't be the difference of the mean levels. A carrier counts as spread if under about half of it lies in a sphere of 15 atoms' volume. So small a cell can't hold a shallow, hydrogen-like state. A state with no unpaired electron is spin-restricted. Each method has its own state of each charge, which is the lowest that it found, except that one with a spread carrier has to be 0.7 eV lower to count, and one with a carrier trapped elsewhere 0.5 eV. Charges that weren't tried can be lower, as the film itself can trap further carriers. A bond is any contact within 0.45 Å of the covalent radii's sum that no third atom bridges at over 80°. Formation energies have the Fermi level at the method's own valence edge, and exchange atoms with Si and bcc Ta. They leave out what the glass itself gained, where undoing the defect shows a gain. If the Si held all the change, its formal valence would be the charge plus 5. An atom's spin or share is that in its Voronoi cell.", "charges_tried": ["0", "−1", "−2", "−3"], "site": "4 of 6", "place_angstrom": [1.19, 7.81, 2.8], "bonds_of_the_Ta_that_was_there_in_r2scan": "O at 1.90, O at 1.92, O at 1.97, O at 2.01, O at 2.05, O at 2.08 Å", "the_host_cells_atoms_by_number_of_bonds_in_r2scan": {"O": {"2": 60, "3": 15}, "Ta": {"4": 1, "5": 14, "6": 14, "7": 1}}, "structure_before_relaxing_made_from_the_r2scan_host": {"lattice_angstrom": [[11.385, -0.149, 0.019], [-0.15, 11.592, -0.033], [0.018, -0.032, 11.585]], "positions_angstrom": {"O1": [10.08, 2.67, 7.03], "O2": [6.6, 0.81, 3.03], "O3": [1.36, 6.99, 7.25], "O4": [3.78, 0.42, 7.86], "O5": [0.48, 7.33, 9.8], "O6": [8.26, 4.22, 11.68], "O7": [0.49, 2.14, 9.58], "O8": [6.89, 9.37, 9.47], "O9": [7.6, 3.61, 7.08], "O10": [2.51, 10.36, 0.51], "O11": [4.69, 9.65, 7.81], "O12": [7.02, 8.35, 1.96], "O13": [11.04, 9.82, 5.12], "O14": [7.84, -1.3, 3.63], "O15": [6.18, 9.3, 5.57], "O16": [6.3, 3.47, 1.63], "O17": [4.39, 12.11, 4.33], "O18": [3.3, 6.65, 11.03], "O19": [7.62, 5.57, 5.23], "O20": [2.9, 8.93, 9.8], "O21": [3.16, 3.26, 3.51], "O22": [10.96, 4.2, 2.57], "O23": [5.86, 11.61, 6.14], "O24": [5.0, 9.76, 3.15], "O25": [5.49, 5.91, 6.39], "O26": [0.71, 3.21, 4.6], "O27": [2.99, 5.38, 8.45], "O28": [10.39, 6.23, 0.28], "O29": [1.05, 8.03, 0.74], "O30": [7.23, 1.32, 10.94], "O31": [9.91, 0.61, 10.91], "O32": [1.83, 5.92, 3.08], "O33": [3.13, 7.97, 2.15], "O34": [2.7, 1.44, 5.53], "O35": [10.83, 11.57, 8.2], "O36": [8.93, 3.02, 9.53], "O37": [5.44, 6.15, 1.56], "O38": [9.92, 4.56, 5.12], "O39": [10.57, 9.06, 7.38], "O40": [4.81, 8.71, 12.05], "O41": [4.74, -0.13, -0.85], "O42": [8.76, 2.34, 4.22], "O43": [1.4, 4.73, 10.34], "O44": [5.26, 4.44, 10.68], "O45": [5.44, 7.28, 4.06], "O46": [7.19, 8.03, 7.38], "O47": [10.53, 6.99, 5.65], "O48": [8.61, 5.39, 2.57], "O49": [8.7, 2.24, 1.59], "O50": [7.46, 10.57, 0.38], "O51": [10.63, 3.26, 0.09], "O52": [1.69, 3.47, 1.33], "O53": [5.51, 6.9, 9.08], "O54": [4.97, 2.94, 6.67], "O55": [10.93, 4.89, 8.23], "O56": [8.29, 5.77, 8.56], "O57": [1.56, 8.15, 4.63], "O58": [6.59, 11.63, 8.61], "O59": [1.82, 9.71, 7.11], "O60": [1.99, 11.42, 9.68], "O61": [3.05, 2.33, 10.8], "O62": [9.18, 7.98, 10.01], "O63": [1.12, 0.97, 0.16], "O64": [9.67, 8.7, 1.1], "O65": [7.14, 6.5, 11.04], "O66": [0.72, 9.73, 2.76], "O67": [3.63, 1.03, 1.75], "O68": [6.24, 3.42, 4.28], "O69": [1.26, 0.86, 3.19], "O70": [10.63, 0.6, 5.22], "O71": [8.32, 10.63, 6.8], "O72": [10.82, 6.96, 3.08], "O73": [11.19, 9.85, 10.6], "O74": [8.25, 7.74, 4.51], "O75": [9.77, 11.05, 2.4], "Ta76": [10.14, 10.75, 6.67], "Ta77": [4.39, 1.2, 6.33], "Ta78": [9.17, 4.08, 8.09], "Ta79": [6.02, 10.81, 4.24], "Ta80": [3.07, 0.58, 0.01], "Ta81": [1.41, 4.15, 3.03], "Ta82": [7.3, 2.46, 2.95], "Ta83": [11.18, 10.98, 3.55], "Ta84": [1.27, 3.03, 11.06], "Ta85": [6.26, 4.25, 5.96], "Ta86": [4.24, 5.78, 9.75], "Ta87": [8.92, 2.14, 11.29], "Ta88": [6.42, 4.98, 0.48], "Ta89": [9.8, 4.78, 1.17], "Ta90": [3.02, 1.44, 3.56], "Ta91": [6.43, 11.18, 10.41], "Ta92": [1.08, 5.91, 8.8], "Ta93": [5.16, 7.96, 2.25], "Ta94": [10.33, 2.7, 5.2], "Ta95": [8.29, 9.75, 1.81], "Ta96": [0.49, 8.29, 6.22], "Ta97": [10.72, 8.1, 11.14], "Ta98": [2.96, 10.22, 8.42], "Ta99": [6.54, 9.98, 7.49], "Ta100": [7.51, 7.32, 9.38], "Ta101": [2.94, 8.55, 11.71], "Ta102": [0.22, 0.26, 10.04], "Ta103": [6.63, 7.31, 5.51], "Ta104": [9.4, 6.22, 4.26], "Si105": [1.19, 7.81, 2.8]}}, "gap_in_hse06_ev": 5.05, "gap_in_r2scan_ev": 3.94, "levels": [{"charges": "0/−1", "above_valence_edge_in_hse06_ev": 1.08, "below_conduction_edge_in_hse06_ev": 3.97, "above_valence_edge_in_r2scan_ev": 0.41, "notes_on_hse06": ["Here a carrier lies mainly on the film's atoms beyond the defect's first neighbours at charge 0, in a trap that the film has anyway or that the defect made."]}, {"charges": "−1/−2", "above_valence_edge_in_hse06_ev": 4.94, "below_conduction_edge_in_hse06_ev": 0.11, "above_valence_edge_in_r2scan_ev": 4.07, "notes_on_hse06": ["Here a carrier lies mainly on the film's atoms beyond the defect's first neighbours at charge −2, in a trap that the film has anyway or that the defect made."]}, {"charges": "−2/−3", "above_valence_edge_in_hse06_ev": 5.24, "below_conduction_edge_in_hse06_ev": -0.19, "above_valence_edge_in_r2scan_ev": 4.47, "notes_on_hse06": ["Here it lies above the conduction edge, so charge −3 is at best metastable.", "Here a carrier lies mainly on the film's atoms beyond the defect's first neighbours at charge −2, in a trap that the film has anyway or that the defect made."]}], "vertical_levels": [{"from_charge": "−3", "to_charge": "−2", "above_valence_edge_in_hse06_ev": 2.51, "below_conduction_edge_in_hse06_ev": 2.55}], "gained_by_the_glass_itself_in_hse06_ev": 0.01, "gained_by_the_glass_itself_in_r2scan_ev": 0.03, "states_in_hse06": [{"charge": "0", "unpaired_electrons": 1, "carriers": "some trapped elsewhere in the film", "lowest_of_the_charges_tried_at_fermi_levels": "below 1.08 eV", "formation_energy_in_r2scan_ev": 2.99, "bonds_of_the_added_Si": "O at 1.63, O at 1.63, O at 1.63, O at 1.68 Å", "atoms_with_most_spin": [{"atom": "O48", "spin": 0.61, "from_the_added_atom_angstrom": 5.9, "bonds": "Ta at 2.02, Ta at 2.31, Ta at 2.33 Å"}, {"atom": "O72", "spin": 0.29, "from_the_added_atom_angstrom": 3.9, "bonds": "Ta at 1.84, Ta at 2.11 Å"}], "other_minima": [{"uncorrected_energy_over_this_in_hse06_ev": 0.1, "unpaired_electrons": 1}, {"uncorrected_energy_over_this_in_hse06_ev": 0.36, "unpaired_electrons": 1}], "unpaired_electrons_tried_in_either_method": [1], "starts": {"HSE06": 3, "r²SCAN": 15}, "largest_force_ev_per_angstrom": 0.028, "relaxed_positions_of_atoms_that_moved_over_0.15_angstrom": {"O2": [6.74, 0.92, 3.19], "O3": [1.2, 7.0, 7.05], "O4": [3.69, 0.32, 7.76], "O9": [7.41, 3.7, 7.1], "O12": [7.25, 8.37, 2.04], "O13": [11.29, 10.05, 5.02], "O14": [7.97, -1.21, 3.65], "O16": [6.17, 3.31, 1.48], "O19": [7.37, 5.59, 5.14], "O21": [2.98, 3.12, 3.5], "O22": [10.83, 3.93, 2.57], "O24": [5.18, 9.81, 3.08], "O26": [0.57, 3.72, 4.87], "O27": [2.98, 5.67, 8.42], "O29": [1.24, 7.99, 1.21], "O32": [1.65, 5.86, 2.94], "O33": [3.38, 7.79, 2.23], "O34": [2.58, 1.3, 5.46], "O35": [10.94, 11.31, 8.2], "O37": [5.61, 6.16, 1.58], "O38": [9.63, 4.66, 5.8], "O39": [10.63, 8.91, 7.01], "O42": [8.84, 2.66, 4.14], "O43": [1.43, 4.64, 10.09], "O46": [7.06, 8.06, 7.45], "O47": [10.79, 7.03, 5.14], "O48": [7.99, 4.74, 2.25], "O52": [1.63, 3.59, 1.21], "O53": [5.5, 7.0, 9.23], "O54": [4.77, 2.92, 6.58], "O57": [1.56, 8.19, 4.11], "O59": [1.95, 9.54, 7.02], "O66": [1.73, 11.11, 3.29], "O69": [0.83, 1.75, 3.22], "O70": [10.6, 0.74, 5.29], "O72": [9.49, 6.11, 2.82], "O73": [11.25, 9.76, 10.72], "O74": [8.26, 7.79, 4.95], "O75": [10.08, 10.97, 2.4], "Ta77": [4.27, 1.14, 6.24], "Ta78": [9.13, 4.15, 7.95], "Ta81": [1.33, 4.0, 3.02], "Ta82": [7.33, 2.61, 2.89], "Ta83": [11.33, 11.47, 3.64], "Ta85": [6.08, 4.23, 5.96], "Ta90": [2.86, 1.21, 3.47], "Ta93": [5.42, 7.96, 2.24], "Ta94": [10.31, 2.82, 5.3], "Ta95": [8.46, 9.84, 1.87], "Ta96": [0.7, 8.37, 5.86], "Ta103": [6.49, 7.35, 5.62], "Ta104": [9.22, 6.2, 4.64], "Si105": [1.85, 7.46, 2.68]}}, {"charge": "−1", "unpaired_electrons": 0, "lowest_of_the_charges_tried_at_fermi_levels": "above 1.08 eV and below 4.94 eV", "formation_energy_in_r2scan_ev": 3.4, "correction_included_in_hse06_ev": 0.18, "bonds_of_the_added_Si": "O at 1.62, O at 1.64, O at 1.64, O at 1.68 Å", "unpaired_electrons_tried_in_either_method": [0], "starts": {"HSE06": 1, "r²SCAN": 15}, "largest_force_ev_per_angstrom": 0.031, "relaxed_positions_of_atoms_that_moved_over_0.15_angstrom": {"O1": [9.96, 2.6, 7.16], "O2": [6.73, 1.01, 3.27], "O3": [1.2, 6.95, 7.0], "O4": [3.67, 0.3, 7.74], "O6": [8.31, 4.34, 11.87], "O9": [7.36, 3.69, 7.2], "O12": [7.22, 8.42, 1.99], "O13": [11.21, 9.97, 5.02], "O14": [7.97, -1.17, 3.6], "O19": [7.36, 5.57, 5.27], "O21": [3.03, 3.07, 3.51], "O22": [10.88, 3.87, 2.63], "O24": [5.19, 9.85, 3.05], "O25": [5.31, 5.95, 6.42], "O26": [0.64, 3.66, 4.91], "O27": [2.96, 5.63, 8.41], "O29": [1.22, 7.94, 1.17], "O32": [1.71, 5.81, 2.92], "O33": [3.34, 7.82, 2.23], "O34": [2.56, 1.29, 5.46], "O35": [10.91, 11.31, 8.25], "O36": [8.86, 3.26, 9.56], "O37": [5.67, 6.19, 1.6], "O38": [9.61, 4.6, 5.64], "O39": [10.58, 8.88, 7.06], "O42": [8.92, 2.41, 4.22], "O43": [1.4, 4.66, 10.1], "O47": [10.6, 6.96, 5.24], "O48": [8.34, 4.69, 2.92], "O54": [4.72, 2.92, 6.63], "O56": [8.24, 5.9, 8.45], "O57": [1.42, 8.12, 4.07], "O59": [1.87, 9.51, 7.04], "O66": [1.71, 11.05, 3.34], "O69": [0.85, 1.7, 3.23], "O70": [10.7, 0.69, 5.37], "O72": [10.02, 6.39, 2.73], "O73": [11.25, 9.76, 10.71], "O74": [8.15, 7.67, 4.62], "O75": [10.1, 10.95, 2.41], "Ta77": [4.25, 1.14, 6.24], "Ta79": [6.11, 10.94, 4.21], "Ta81": [1.39, 3.95, 3.05], "Ta82": [7.41, 2.71, 3.0], "Ta83": [11.33, 11.43, 3.68], "Ta85": [6.04, 4.24, 6.04], "Ta87": [9.03, 2.25, 11.29], "Ta89": [9.8, 4.89, 1.5], "Ta90": [2.86, 1.15, 3.46], "Ta92": [1.03, 6.0, 8.68], "Ta93": [5.39, 8.03, 2.24], "Ta94": [10.35, 2.81, 5.35], "Ta95": [8.46, 9.86, 1.82], "Ta96": [0.53, 8.25, 5.82], "Ta97": [10.65, 7.95, 11.17], "Ta102": [0.22, 0.14, 10.14], "Ta103": [6.49, 7.34, 5.57], "Ta104": [9.13, 6.05, 4.37], "Si105": [1.81, 7.42, 2.65]}}, {"charge": "−2", "unpaired_electrons": 1, "carriers": "some trapped elsewhere in the film", "lowest_of_the_charges_tried_at_fermi_levels": "above 4.94 eV", "formation_energy_in_r2scan_ev": 7.47, "correction_included_in_hse06_ev": 0.52, "bonds_of_the_added_Si": "O at 1.62, O at 1.64, O at 1.64, O at 1.68 Å", "atoms_with_most_spin": [{"atom": "Ta87", "spin": 0.5, "from_the_added_atom_angstrom": 7.1, "bonds": "O at 1.89, O at 1.97, O at 2.00, O at 2.01, O at 2.06, O at 2.25 Å"}], "other_minima": [{"uncorrected_energy_over_this_in_hse06_ev": 0.52, "unpaired_electrons": 1, "carriers": "on or beside the defect"}], "unpaired_electrons_tried_in_either_method": [1], "starts": {"HSE06": 3, "r²SCAN": 20}, "largest_force_ev_per_angstrom": 0.038, "relaxed_positions_of_atoms_that_moved_over_0.15_angstrom": {"O1": [9.99, 2.61, 7.15], "O2": [6.75, 1.02, 3.29], "O3": [1.23, 6.96, 7.01], "O4": [3.7, 0.31, 7.75], "O6": [8.33, 4.41, 11.9], "O9": [7.38, 3.68, 7.19], "O12": [7.24, 8.39, 1.99], "O13": [11.22, 9.96, 5.02], "O14": [7.98, -1.17, 3.59], "O19": [7.39, 5.57, 5.29], "O21": [3.05, 3.05, 3.53], "O22": [10.9, 3.86, 2.72], "O24": [5.21, 9.85, 3.03], "O25": [5.31, 5.95, 6.39], "O26": [0.7, 3.64, 4.95], "O27": [2.99, 5.6, 8.4], "O29": [1.24, 7.93, 1.17], "O32": [1.74, 5.81, 2.93], "O33": [3.36, 7.82, 2.22], "O34": [2.57, 1.25, 5.46], "O35": [10.9, 11.33, 8.24], "O36": [8.89, 3.33, 9.55], "O37": [5.66, 6.2, 1.56], "O38": [9.65, 4.59, 5.64], "O39": [10.59, 8.88, 7.07], "O42": [8.92, 2.4, 4.25], "O43": [1.4, 4.67, 10.1], "O47": [10.62, 6.96, 5.25], "O48": [8.38, 4.69, 2.94], "O51": [10.69, 3.39, 0.15], "O54": [4.73, 2.92, 6.62], "O56": [8.27, 5.92, 8.41], "O57": [1.44, 8.12, 4.07], "O59": [1.87, 9.54, 7.05], "O66": [1.72, 11.03, 3.33], "O69": [0.87, 1.7, 3.24], "O70": [10.71, 0.69, 5.37], "O72": [10.08, 6.37, 2.74], "O73": [11.25, 9.76, 10.72], "O75": [10.11, 10.95, 2.41], "Ta77": [4.26, 1.14, 6.23], "Ta78": [9.12, 4.18, 7.97], "Ta79": [6.12, 10.94, 4.2], "Ta81": [1.41, 3.95, 3.06], "Ta82": [7.45, 2.71, 3.01], "Ta83": [11.34, 11.42, 3.68], "Ta85": [6.05, 4.24, 6.03], "Ta87": [8.98, 2.34, 11.29], "Ta89": [9.86, 4.87, 1.49], "Ta90": [2.87, 1.14, 3.44], "Ta93": [5.41, 8.02, 2.23], "Ta94": [10.39, 2.81, 5.35], "Ta95": [8.47, 9.85, 1.82], "Ta96": [0.54, 8.26, 5.83], "Ta97": [10.67, 7.95, 11.17], "Ta102": [0.14, 0.17, 10.16], "Ta104": [9.16, 6.04, 4.36], "Si105": [1.83, 7.42, 2.66]}}, {"charge": "−3", "unpaired_electrons": 0, "carriers": "on or beside the defect", "formation_energy_in_r2scan_ev": 11.94, "correction_included_in_hse06_ev": 0.91, "bonds_of_the_added_Si": "O at 1.65, O at 1.67, O at 1.69 Å", "other_minima": [{"uncorrected_energy_over_this_in_hse06_ev": -0.26, "unpaired_electrons": 2, "carriers": "some away from the defect"}, {"uncorrected_energy_over_this_in_hse06_ev": -0.13, "unpaired_electrons": 2, "carriers": "some trapped elsewhere in the film"}], "unpaired_electrons_tried_in_either_method": [0, 2], "starts": {"HSE06": 4, "r²SCAN": 36}, "largest_force_ev_per_angstrom": 0.021, "relaxed_positions_of_atoms_that_moved_over_0.15_angstrom": {"O2": [6.67, 1.01, 3.33], "O3": [1.25, 6.87, 7.0], "O4": [3.66, 0.34, 7.77], "O5": [0.44, 7.33, 9.59], "O6": [8.34, 4.28, 11.85], "O9": [7.42, 3.6, 7.1], "O17": [4.2, 12.07, 4.29], "O19": [7.38, 5.56, 5.22], "O21": [2.89, 3.03, 3.47], "O22": [10.98, 4.27, 2.73], "O26": [0.75, 3.92, 4.9], "O27": [2.99, 5.53, 8.42], "O29": [1.02, 8.14, 0.49], "O30": [7.33, 1.4, 10.74], "O32": [2.94, 5.64, 3.84], "O33": [3.17, 7.75, 2.16], "O34": [2.48, 1.32, 5.55], "O35": [10.92, 11.39, 8.22], "O36": [8.97, 3.19, 9.46], "O37": [5.64, 6.18, 1.56], "O38": [9.66, 4.5, 5.46], "O39": [10.56, 8.81, 7.13], "O41": [4.82, -0.01, -0.73], "O42": [9.03, 2.35, 4.08], "O43": [1.36, 4.69, 10.18], "O47": [10.68, 6.9, 5.11], "O48": [8.34, 4.61, 2.88], "O49": [8.54, 2.02, 1.48], "O52": [1.69, 3.88, 1.32], "O54": [4.74, 2.92, 6.61], "O56": [8.29, 5.8, 8.36], "O57": [1.74, 8.03, 4.38], "O58": [6.42, 11.69, 8.54], "O59": [1.8, 9.55, 7.09], "O64": [9.63, 8.75, 0.95], "O65": [7.21, 6.41, 10.92], "O66": [1.51, 11.12, 3.25], "O67": [3.47, 1.03, 1.8], "O69": [0.5, 1.72, 3.64], "O70": [10.51, 0.53, 5.45], "O72": [9.67, 6.57, 2.59], "O74": [8.2, 7.67, 4.71], "O75": [9.95, 10.91, 2.4], "Ta76": [10.16, 10.58, 6.74], "Ta77": [4.23, 1.16, 6.25], "Ta78": [9.17, 4.04, 7.87], "Ta81": [1.54, 4.43, 3.17], "Ta82": [7.44, 2.68, 2.96], "Ta83": [11.13, 11.32, 3.74], "Ta85": [6.08, 4.23, 5.99], "Ta87": [9.02, 2.28, 11.28], "Ta89": [9.81, 5.0, 1.45], "Ta90": [2.66, 1.21, 3.58], "Ta94": [10.54, 2.74, 5.12], "Ta96": [0.55, 8.18, 5.88], "Ta104": [9.14, 6.02, 4.31], "Si105": [2.12, 6.92, 3.2]}}]}